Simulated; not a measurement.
{"formula": "CaAgAu2", "space_group": "Cmcm", "property": "optical response and colour of a metal", "method": {"name": "r²SCAN", "program": "dft", "known_error": "In our tests on 21 metals, its reflectance near 633 nm missed the measured one by 4 percentage points in the median, but by 19 to 28 in copper, TiN and AuAl₂, and in an earlier test by 38 in VN."}, "notes": ["The spectrum is that of independent particles, without local fields or spin–orbit coupling. The free electrons' damping isn't calculated, but taken as 0.1 eV. The transitions between bands are smeared by 0.1 eV, and their lifetimes, which would smooth peaks and dips, are left out.", "A reflectance is a flat surface's at normal incidence, and the colour is that of its mirror reflection in daylight. They and ε are means over polarisations. The film is free-standing and has that mean ε, and the sunlight is AM1.5G. The sphere is far smaller than the wavelength, and a value for a range is a mean over photon energy.", "r²SCAN puts the filled d bands of Ag and Au too high, so any transitions from them begin too low, in a true metal by some tenths of an eV.", "The lowest plasmon is taken as the first energy at which ε₁ rises through zero with an ε₂ under 2, or under 5 if that zero is sharp. The strongest peak of energy loss can lie far higher. Over 8 eV ε₁ often grazes zero, so the plasmon can be many eV wide, and another zero could have counted. Its energy hasn't been tested against measurement."], "structure": {"cell": {"a": 6.794, "b": 7.477, "c": 6.376}, "sites": [["Ca", "4c", 0, 0.2152, 0.25], ["Ag", "4c", 0, 0.7805, 0.25], ["Au", "8e", 0.2871, 0, 0]], "relaxed_in": "r²SCAN", "starting_structure": "a calculated one from the Alexandria database"}, "values": {"unscreened_plasma_energy_of_free_electrons_eV": 5.7, "least_unscreened_plasma_energy_over_polarisations_eV": 5.39, "polarisation_of_plasmon_and_onset": "along a", "lowest_plasmon_eV": 11.05, "interband_onset_eV": null, "reflectance_percent": {"450 nm": 69, "550 nm": 77, "633 nm": 78, "650 nm": 78}, "permittivity_at_633_nm": {"ε1": -16, "ε2": 11}, "interband_ε2": {"0.5 eV": 42, "0.75 eV": 39, "1 eV": 46, "1.25 eV": 35, "1.5 eV": 21, "2 eV": 10, "3 eV": 2.9, "5 eV": 5.3}, "plasmonic_quality_−ε1/ε2_at_633_nm": 1.4, "colour_CIELAB": {"L*": 90, "a*": -2, "b*": 6, "C*": 7}, "sunlight_absorbed_by_an_opaque_piece_percent": 26, "daylight_through_a_10_nm_film_percent": 38, "width_of_hyperbolic_range_eV": 0.0, "absorption_of_a_small_sphere_in_water_um2_per_um3": {"400 to 700 nm": 37, "700 to 1350 nm": 3.6}, "mean_interband_ε2_from_800_to_2500_nm": 37}, "ground_state": {"method": "r²SCAN", "program": "dft", "energy_above_hull_meV_per_atom": 61, "magnetic_order": "none"}, "notes_on_the_results": {"notes": ["The free electrons' plasma energy is 5.70 eV (6.0 along a, 5.4 along b and 5.7 along c). The plasmon is given for light polarised along a, where the crystal conducts best. That polarisation's ε₁ first rises through zero at 3.52 eV, but with an ε₂ of 3.6 that is too damped to count as a plasmon. With such a loss a zero counts only if its width is under a fifth of its energy, and this one's width is 1.38 eV. The lowest zero that is sharp, or has little loss, is the plasmon at 11.05 eV.", "Up to 8 eV, the mean ε₂ of the transitions between bands has a local peak of 5.4 at 4.8 eV. For light polarised along a, the ε₂ of the transitions between bands is already over 1 at 0.3 eV, the lowest energy that is looked at, so no onset is given. A clear window, in which it stays under 1 just above the plasmon, is looked for only where the plasmon lies under 5 eV.", "At 633 nm, by axis, ε is −18 + 10i along a, −11 + 17i along b and −20 + 7.3i along c. Depending on the polarisation, it reflects 81% along a, 67% along b and 86% along c, a contrast of 20 points by the unrounded values.", "Between 0.5 and 5 eV, a small sphere of it in water absorbs with its most prominent peak at 3.06 eV, where its cross-section for each volume is 110 μm² per μm³ and ε is −3.6 + 2.2i for the polarisation that absorbs most. The sphere's plasmon needs ε₁ near −3.5 and a small ε₂.", "From 6.84 eV to 7.57 eV, ε₁ is negative for one polarisation and positive for another, and that is the widest of several such stretches. But to count as hyperbolic it has to be larger in size than ε₂ in both, and no such range is 0.05 eV wide. Within that stretch it comes nearest at 7.29 eV, where ε is 0.06 + 3.0i along a, −0.17 + 2.6i along b and 0.19 + 2.8i along c."]}, "run_times": {"this_property": ["r²SCAN single point with independent-particle optics (8 atoms, 392 k-points, 196-point k-mesh for the optics, 127 bands, k·p interpolation between the k-points): 3.0 min on 4 vCPUs (Intel Xeon)."]}}